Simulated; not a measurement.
{"formula": "TiPtGe", "space_group": "F-43m", "property": "point defect", "of": {"defect": "Ge vacancy"}, "method": {"name": "DD-RSH-CAM supercell at one k-point, with the atoms held where r²SCAN left them after a search in PBEsol, and corrected for its size", "program": "Our DFT code for the hybrid's energies, with VASP 6.6.1 for the search and the defect's orbitals, our DFT code for the band gap and the permittivities, and pydefect 0.10.1 for the correction", "known_error": "This sort of defect wasn't checked systematically, but donors' levels deeper than 0.1 eV were 0.4 eV from measured ones on average, and anion vacancies' 0.2 eV. Those checks against measurement, and any on this hybrid's levels in the notes, took its energies from VASP, and weren't repeated with our DFT code's, which are used here."}, "notes": ["Each charge's spin was chosen in PBEsol, at a k-point that splits degenerate levels, so a higher one may be the true one.", "The remaining notes are on the crystal's structure and ground state.", "In an intermetallic compound, boride, carbide or silicide of a transition metal, the gap in r²SCAN can be too wide as well as too narrow.", "With spin–orbit coupling a gap in r²SCAN is usually too narrow, so it needn't be nearer the real one than the gap without."], "caution": "Some of these results are doubtful; see the notes after them.", "values": {"host_band_gap_eV": 1.39, "stable_charges": null, "transition_levels": [{"charges": "+2/+1", "above_valence_band_eV": 0.32, "below_conduction_band_eV": 1.07}, {"charges": "+1/-1", "above_valence_band_eV": null, "below_conduction_band_eV": null}, {"charges": "-1/-2", "above_valence_band_eV": 0.93, "below_conduction_band_eV": 0.46}, {"charges": "-2/-3", "above_valence_band_eV": 1.0, "below_conduction_band_eV": 0.39}, {"charges": "-3/-4", "above_valence_band_eV": 1.1, "below_conduction_band_eV": 0.3}]}, "structure": {"cell": {"a": 5.948}, "sites": [["Ti", "4a", 0, 0, 0], ["Pt", "4c", 0.25, 0.25, 0.25], ["Ge", "4b", 0.5, 0.5, 0.5]], "relaxed_in": "r²SCAN", "starting_structure": "a calculated one from the Materials Project"}, "ground_state": {"method": "r²SCAN", "program": "our DFT code", "energy_above_hull_meV_per_atom": 0, "magnetic_order": "none"}, "notes_on_the_results": {"notes": ["Charges from +2 to −4 were calculated, in a supercell of 48 atoms whose images lie 10.3 Å apart. There, at one mean-value k-point, away from Γ, VASP relaxed 17 defect structures with PBEsol, and then, with r²SCAN, the best at each charge that the defect held. A relaxation stops, often at its first step in the second functional, once it is predicted to gain under 4 meV more in the first or 8 meV in the second, and that gain is counted. One that runs out of steps may have up to 50 meV left. The size correction (after Kumagai and Oba) uses a static permittivity of 22.", "VASP then ran DD-RSH-CAM on seven of the defect's structures and on the perfect cell, with the atoms held. Those are the states that were stable in r²SCAN or might become so, and the hybrid hasn't tested any other charge. The valence-band top is the perfect cell's highest level, moved by r²SCAN's step from its k-point to the true top, and the gap of 1.4 eV is DD-RSH-CAM's by our DFT code. These values leave out spin–orbit coupling, which narrows the ground state's gap by 0.13 eV. DD-RSH-CAM's share of exact exchange falls from 100% at short range to 6% at long range, which is the inverse of the crystal's electronic permittivity, and is half way between at 0.3 Å. Where a band edge is made of d levels whose shell isn't full, DD-RSH-CAM's gap can be far too wide: by 1 to 3 eV in the monoxides from MnO to NiO (Liu et al., 2020, J. Phys.: Condens. Matter 32, 015502). In our tests it is 0.7 eV too wide in TiO₂, whose shell is empty, and in LiCoO₂, whose cobalt has no moment, it is 6.5 eV where HSE06 gives 4.2. Our DFT code then ran each of VASP's DD-RSH-CAM supercells again, with its own PAW files, starting from VASP's spins, and sought no other spin. The hybrid's energies and forces, the potentials for its size corrections and the perfect cell's levels are all our DFT code's. VASP's runs give only the shapes and heights of the defect's orbitals, which decide whether a state counts, and the atoms' shares of the spin.", "At a charge of 0 it was run only without spin, between two states that have spin. So a lower state there may have been missed, and the level that skips it isn't settled.", "As the Fermi level rises through the gap, the defect's charge seems to go from +2 to +1, then −1, then −2, then −3, then −4. (+2/+1) lies 0.32 eV above the valence-band top and 1.07 eV below the conduction-band bottom. (+1/−1) isn't settled, and came out 0.46 eV above the valence-band top and 0.93 eV below the conduction-band bottom. It takes more than one electron at once, but there the charge 0 lies 0.07 eV higher, so near that a negative U isn't shown. (−1/−2) lies 0.93 eV above the valence-band top and 0.46 eV below the conduction-band bottom. (−2/−3) lies 1.00 eV above the valence-band top and 0.39 eV below the conduction-band bottom. (−3/−4) lies 1.10 eV above the valence-band top and 0.30 eV below the conduction-band bottom.", "Counting from the valence-band top, the study from r²SCAN's energies, in HSE06's gap of 1.6 eV, has (+2/+1) at 0.37 eV; (+1/0) at 0.55 eV; (0/−1) at 0.60 eV; (−1/−2) at 0.93 eV; (−2/−3) at 1.06 eV; (−3/−4) at 1.17 eV. That puts (+2/+1) 1.26 eV, (+1/0) 1.07 eV, (0/−1) 1.03 eV, (−1/−2) 0.69 eV, (−2/−3) 0.57 eV and (−3/−4) 0.45 eV below HSE06's conduction-band bottom. Not all of that study's levels are settled.", "At a charge of −1, with three unpaired electrons and 81% of the atoms' spin on six Ti, its 4 nearest Pt (at first 2.58 Å away) move by under 0.05 Å on average, and its 6 nearest Ti (at first 2.97 Å away) move by under 0.05 Å on average. At a charge of +1, with one unpaired electron and 81% of the atoms' spin on six Ti, its 4 nearest Pt (at first 2.58 Å away) move by under 0.05 Å on average, and its 6 nearest Ti (at first 2.97 Å away) move about 0.05 Å outwards. At a charge of −2, with two unpaired electrons and 80% of the atoms' spin on six Ti, its 4 nearest Pt (at first 2.58 Å away) move about 0.05 Å outwards, and its 6 nearest Ti (at first 2.97 Å away) move about 0.05 Å inwards. At a charge of +2, its 4 nearest Pt (at first 2.58 Å away) move about 0.05 Å inwards, and its 6 nearest Ti (at first 2.97 Å away) move about 0.05 Å outwards. At a charge of −3, with one unpaired electron and 38% of the atoms' spin on two Ti, its 4 nearest Pt (at first 2.58 Å away) move about 0.05 Å outwards, and its 6 nearest Ti (at first 2.97 Å away) move about 0.1 Å inwards.", "This method has missed carriers that trap themselves on low-spin Co in its oxides, so it may miss one on Pt here, and a level near a band edge may in truth be deeper. That near the conduction-band bottom, and at so high a charge, (−3/−4) may not lie in the gap at all, given the error of the correction for the cell's size.", "The charges −2 and −3 are stable by 0.05 eV at most, which is within this method's error, so they may not all be stable."]}, "run_times": {"this_property": ["Our DFT code, r²SCAN DFPT permittivity and Born charges with their ground state (3 atoms, 7×7×7 k-mesh, further k-points of its own for the field's response): 12 s on 4 vCPUs (AMD EPYC).", "Our DFT code, RPA@r²SCAN dielectric matrix at one q-point with its ground state (3 atoms, 2×2×2 k-mesh, 472 empty bands, 150 eV screening cutoff): 4 s on 4 vCPUs (AMD EPYC).", "Our DFT code, DD-RSH-CAM single point (3 atoms, 7×7×7 k-mesh): 18 s on 16 vCPUs (AMD EPYC).", "Our DFT code, DD-RSH-CAM's screened stand-in single point with band energies (3 atoms, 7×7×7 k-mesh, bands at 3 k-points): 45 s on 16 vCPUs (AMD EPYC).", "Our DFT code, r²SCAN single point (3 atoms, 6×6×6 k-mesh): 4 s on 4 vCPUs (AMD EPYC).", "Our DFT code, HSE06 single point with band energies (3 atoms, 7×7×7 k-mesh, bands at 3 k-points): 24 s on 16 vCPUs (AMD EPYC).", "Our DFT code, r²SCAN single point with band energies (3 atoms, 7×7×7 k-mesh, bands at 4 k-points): 6 s on 4 vCPUs (AMD EPYC).", "Our DFT code, r²SCAN DFPT Γ-point phonons, permittivity and Born charges with their ground state (3 atoms, 7×7×7 k-mesh, further k-points of its own for the field's response): 13 s on 4 vCPUs (AMD EPYC).", "pydefect, finite-size charge corrections, 32 runs: 2 to 5 s each on 4 vCPUs, summing to 86 s.", "Our DFT code, DD-RSH-CAM single point of a supercell, 8 runs (1 k-point): from 67 s (47 atoms) to 15 min (47 atoms, spin-polarised) on 4 vCPUs (Intel Xeon), summing to 47 min.", "Its runs, timed or not, include those on the perfect crystal, and the semilocal search for the defect's structures."]}}